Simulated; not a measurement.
{"formula": "DyNiZn", "space_group": "P-62m", "property": "optical response and colour of a metal", "method": {"name": "r²SCAN", "program": "our DFT code", "known_error": "In our tests on 21 metals, its reflectance near 633 nm missed the measured one by 4 percentage points in the median, but by 19 to 28 in copper, TiN and AuAl₂, and in an earlier test by 38 in VN."}, "notes": ["The spectrum is that of independent particles, without local fields or spin–orbit coupling. The free electrons' damping isn't calculated, but taken as 0.1 eV. The transitions between bands are smeared by 0.1 eV, and their lifetimes, which would smooth peaks and dips, are left out.", "A reflectance is a flat surface's at normal incidence, and the colour is that of its mirror reflection in daylight. They and ε are means over polarisations. The film is free-standing and has that mean ε, and the sunlight is AM1.5G. The sphere is far smaller than the wavelength, and a value for a range is a mean over photon energy. The dip is the lowest clear local minimum from 390 to 750 nm, and its place is only rough.", "The 4f electrons of Dy are held in the core, so every transition from or to them is missing.", "The lowest plasmon is taken as the first energy at which ε₁ rises through zero with an ε₂ under 2, or under 5 if that zero is sharp. The strongest peak of energy loss can lie far higher. Over 8 eV ε₁ often grazes zero, so the plasmon can be many eV wide, and another zero could have counted. Its energy hasn't been tested against measurement.", "The remaining notes are on the crystal's structure and ground state.", "Dy is calculated as trivalent, with its 4f electrons held in the core, so their moment and levels are left out. Its PAW file is pslibrary's, regenerated with an added f projector that was set by agreement with VASP."], "values": {"unscreened_plasma_energy_of_free_electrons_eV": 3.89, "least_unscreened_plasma_energy_over_polarisations_eV": 3.31, "polarisation_of_plasmon_and_onset": "along c", "lowest_plasmon_eV": 14.45, "interband_onset_eV": null, "reflectance_percent": {"450 nm": 56, "550 nm": 53, "633 nm": 57, "650 nm": 57}, "permittivity_at_633_nm": {"ε1": -4.2, "ε2": 18}, "dip_in_reflectance": {"wavelength_nm": 540, "reflectance_percent": 53}, "interband_ε2": {"0.5 eV": 109, "0.75 eV": 57, "1 eV": 36, "1.25 eV": 31, "1.5 eV": 20, "2 eV": 18, "3 eV": 12, "5 eV": 5.8}, "plasmonic_quality_−ε1/ε2_at_633_nm": 0.23, "colour_CIELAB": {"L*": 79, "a*": 3, "b*": -2, "C*": 3}, "sunlight_absorbed_by_an_opaque_piece_percent": 36, "daylight_through_a_10_nm_film_percent": 25, "width_of_hyperbolic_range_eV": 0.0, "absorption_of_a_small_sphere_in_water_um2_per_um3": {"400 to 700 nm": 17, "700 to 1350 nm": 5.3}, "mean_interband_ε2_from_800_to_2500_nm": 45}, "structure": {"cell": {"a": 6.966, "c": 3.715}, "sites": [["Dy", "3f", 0.4103, 0, 0], ["Ni", "1a", 0, 0, 0], ["Ni", "2d", "1/3", "2/3", 0.5], ["Zn", "3g", 0.7594, 0, 0.5]], "relaxed_in": "r²SCAN", "starting_structure": "a calculated one from the Materials Project"}, "ground_state": {"method": "r²SCAN", "program": "our DFT code", "energy_above_hull_meV_per_atom": 1, "magnetic_order_without_4f_moments": "none"}, "notes_on_the_results": {"notes": ["The free electrons' plasma energy is 3.89 eV (3.3 across c and 4.9 along c). The plasmon is given for light polarised along c, where the crystal conducts best. With the transitions between bands, the lowest plasmon lies at 14.45 eV, where that polarisation's ε₁ rises through zero and ε₂, with the free electrons' part, is 0.60.", "For light polarised along c, the ε₂ of the transitions between bands is already over 1 at 0.3 eV, the lowest energy that is looked at, so no onset is given. A clear window, in which it stays under 1 just above the plasmon, is looked for only where the plasmon lies under 5 eV.", "The absorption of a small sphere of it in water has no strong, clear peak between 0.5 and 5 eV, but rises to 90 μm² per μm³ by 5 eV. The sphere's plasmon needs ε₁ near −3.5 and a small ε₂."]}, "run_times": {"this_property": ["Our DFT code, r²SCAN single point with independent-particle optics (9 atoms, 588 k-points, 77 empty bands): 39 min on 4 vCPUs (AMD EPYC)."]}}